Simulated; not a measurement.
{"formula": "EuS", "space_group": "Fm-3m", "property": "the elastic constants, and the bulk, shear and Young's moduli", "method": {"name": "small strains, starting from the crystal as relaxed in r²SCAN", "program": "our DFT code", "run_in": "r²SCAN", "as_run": ["Our DFT code strained the relaxed crystal, in r²SCAN."], "in_general": "The cell is strained slightly along each independent direction, its atoms are relaxed, and the elastic constants are read from the stresses, in the ground state's own method and magnetic order. The moduli are Hill's means for a dense polycrystal at 0 K. They say how a perfect crystal gives at first, and nothing of when it yields or breaks. Our DFT code, VASP or ABINIT gives the forces and stresses, and our own scripts fit the constants to them. Outside our DFT code they also relax the atoms, and they correct VASP's stress for its cutoff.", "caveats": ["The ground state's runs didn't search the filling of the open d or f shell, so a state of lower energy, perhaps with a gap, may have been missed."]}, "notes": ["Our DFT code strained the relaxed crystal, in r²SCAN."], "values": {"bulk_modulus_in_GPa": 55, "shear_modulus_in_GPa": 41, "Young's_modulus_in_GPa": 98}, "structure": {"cell": {"a": 5.874}, "sites": [["Eu", "4a", 0, 0, 0], ["S", "4b", 0.5, 0.5, 0.5]], "relaxed_in": "r²SCAN", "starting_structure": "a measured one from the Crystallography Open Database"}, "notes_on_the_results": {"notes": ["Elastic constants in GPa (atoms relaxed under strains of about 2%): C₁₁ = 141, C₁₂ = 11.2, C₄₄ = 29.9.", "A polycrystal, by Hill's mean: bulk modulus 54.6 GPa, shear modulus 41.0 GPa, Young's modulus 98.4 GPa, Poisson's ratio 0.20."]}, "run_times": {"this_calculation": ["Our DFT code, r²SCAN relaxation in a fixed cell for the elastic constants, 3 runs (2 atoms, 20×20×20 k-mesh, spin-polarised, 1 step): 11 to 41 s each on 16 vCPUs (Intel Xeon), summing to 90 s."]}}